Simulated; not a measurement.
{"formula": "C14H8S4", "space_group": "P-1", "property": "orbital make-up of the electronic states", "method": {"name": "r²SCAN+rVV10, with Löwdin's projections of the states", "program": "our DFT code", "known_error": "In our tests on 61 crystals, our DFT code and VASP agreed within 0.05 eV on a centre and 1 point on a share nine times in ten, but another choice of orbitals often changes a share by 10 to 60% of itself, and typically moves a centre by 0.1 eV, or by 0.3 for an early metal's d and 0.7 for a metal's p."}, "notes": ["Our DFT code projects the states on free atoms' orbitals, made orthogonal by Löwdin's method, and our own script averages over energy, so counts and shares are approximate.", "A shell's centre is the mean energy of the middle 80% of its filled states, over all its element's atoms, and its marks are the means around their 10% and 90% points. Its count includes its share of the bonds, so a formally empty shell has one too.", "Energies are from the valence-band top, and states are counted down to −12 eV, or −17 for C 2p and S 3p. A shell may have gaps between its marks, so its centre is a mean and needn't be a level. Weight in a distant band can pull a mark far out, and the centre too.", "The shares of the highest filled and the lowest empty state are means over any states that are degenerate with them. Those within 0.3 eV can differ, since a flatter band nearby can outweigh that state.", "The rest of the states lies in shells that aren't named, such as most elements' outer s, or in no orbital, as between the atoms.", "The remaining notes are on the crystal's structure and ground state.", "In a crystal of molecules, the gap in r²SCAN+rVV10 was typically 35 to 45% narrower than by G₀W₀ in our tests."], "structure": {"cell": {"a": 8.56, "b": 9.405, "c": 9.489, "alpha": 73.57, "beta": 62.96, "gamma": 65.23}, "sites": [["C", "2i", 0.007, 0.4512, 0.4555], ["C", "2i", 0.0089, 0.1892, 0.07], ["C", "2i", 0.0385, 0.7576, 0.6375], ["C", "2i", 0.0447, 0.3301, 0.2225], ["C", "2i", 0.0702, 0.3025, 0.0758], ["C", "2i", 0.0735, 0.898, 0.791], ["C", "2i", 0.0961, 0.8726, 0.6442], ["C", "2i", 0.4164, 0.427, 0.7023], ["C", "2i", 0.4242, 0.8456, 0.1247], ["C", "2i", 0.4492, 0.279, 0.671], ["C", "2i", 0.4585, 0.6973, 0.0933], ["C", "2i", 0.4622, 0.438, 0.821], ["C", "2i", 0.4722, 0.8573, 0.2416], ["C", "2i", 0.4902, 0.0448, 0.5498], ["H", "2i", 0.0249, 0.1712, 0.9556], ["H", "2i", 0.1225, 0.9855, 0.7946], ["H", "2i", 0.135, 0.3697, 0.9674], ["H", "2i", 0.1603, 0.9405, 0.5359], ["H", "2i", 0.3566, 0.5326, 0.6345], ["H", "2i", 0.3582, 0.9513, 0.0607], ["H", "2i", 0.4203, 0.689, 0.0024], ["H", "2i", 0.4381, 0.5537, 0.8431], ["S", "2i", 0.0682, 0.7117, 0.4591], ["S", "2i", 0.1087, 0.4734, 0.2462], ["S", "2i", 0.3942, 0.251, 0.5269], ["S", "2i", 0.443, 0.0373, 0.2868]], "relaxed_in": "r²SCAN+rVV10", "starting_structure": "a measured one from the Crystallography Open Database"}, "values": {"filled_shells": {"C 2p": {"electrons_per_atom": 3.1, "centre_eV": null, "lower_mark_eV": null, "upper_mark_eV": -2.5}, "H 1s": {"electrons_per_atom": 0.7, "centre_eV": -7.14, "lower_mark_eV": -11.1, "upper_mark_eV": -4.6}, "S 3p": {"electrons_per_atom": 3.9, "centre_eV": -4.81, "lower_mark_eV": -9.2, "upper_mark_eV": -1.3}}, "shares_within_0.3_eV_of_the_valence_band_top_percent": {"S 3p": 57, "C 2p": 40, "the rest": 2}, "shares_within_0.3_eV_of_the_conduction_band_bottom_percent": {"S 3p": 38, "C 2p": 32, "H 1s": 3, "the rest": 28}, "shares_of_the_highest_filled_state_percent": {"S 3p": 56, "C 2p": 42, "the rest": 3}, "shares_of_the_lowest_empty_state_percent": {"C 2p": 44, "S 3p": 30, "H 1s": 2, "the rest": 24}}, "ground_state": {"method": "r²SCAN+rVV10", "program": "our DFT code", "energy_above_hull_meV_per_atom": 199, "magnetic_order": "none"}, "notes_on_the_results": {"notes": ["Part of C 2p lies far down, among the s bands, which pull its lower mark down to −13.0 eV, and can pull its centre too, which comes out at −6.73 eV, so neither is given as a value."]}, "run_times": {"this_property": ["Our DFT code, r²SCAN+rVV10 single point with density of states (52 atoms, 36 k-points, 392-point k-mesh for the density of states): 2.1 min on 16 vCPUs (Intel Xeon)."]}}